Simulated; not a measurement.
{"property": "formation energy and charge levels of a defect in a 2D semiconductor or insulator", "host": "monolayer antimonene (buckled honeycomb)", "formula": "Sb", "defect": "B on a site of Sb", "symbol": "B_Sb", "series": ["Atoms on a site of Sb, in monolayer antimonene, with what is put in changing", "Monolayers with B on the site of an atom, with the host changing"], "method": "Plane-wave PAW DFT in our DFT code, on a free-standing monolayer that repeats only in its plane, with no symmetry and no vibrations. r²SCAN+rVV10 made 68 rough relaxations in a cell of 24 sites at one k-point, from different sites, remade bonds, random moves and net spins, and from the lowest neutral shapes among 120 relaxations in a learned potential. The search had no starts from the learned potential PET-MAD. In 3,051 other cases its starts gave a neutral form over 0.1 eV (4% of a typical gap) below the other first starts' in 1.0%, and such a form of another defect in 2.4%. That test covered only neutral states. r²SCAN+rVV10 relaxed the lowest few at each charge in the main cell of 72 sites at Γ, and HSE06, which has no dispersion here, relaxed the lowest few of those, and each charge's shape at the next. r²SCAN+rVV10 also tried HSE06's lowest. rev-vdW-DF2 relaxed only r²SCAN+rVV10's lowest, or failing that HSE06's. Each of these three functionals has its own lattice, which is held. Forces were brought under 0.025 eV/Å. The charges from −2 to +2 were tried. The screened hybrid is a single point on HSE06's structure. It is r²SCAN with a share of exact exchange that follows the sheet's calculated screening, from 7% at short range to 100% at long range. Spin–orbit coupling is only in the values that name it, which are single points with any moment along the normal. Each listed charge's lowest state in the main cell was tested by our DFT code's search for lower electronic states. A charged cell is corrected to a lone defect by our own form of the dielectric-slab correction (after Komsa and others, Phys. Rev. X 4, 031044), with r²SCAN+rVV10's static polarisabilities and the far atoms' potentials. The large cell has 162 sites.", "lab_check_and_known_error": "This kind missed its lab check for levels, sites and ionisation energies, and passed it for the type of doping. The levels were measured by tunnelling in Mo and W dichalcogenides on substrates, while these sheets are free, and are themselves uncertain by 0.1 to 0.35 eV. With spin–orbit shifts added, HSE06's one-electron levels missed 21 measured depths by 0.30 eV on average (14% of the gap, against a mark of 10%), mostly by being shallower, and ordered 87% of clearly different pairs rightly. Its charge transition levels missed 12 by 0.29 eV (15%), the screened hybrid's by 0.27 (14%), and both ordered only 55% rightly. HSE06 had the measured type of doping in 24 of 26 cases, and the site, shape or spin in 10 of 14, some of them measured on thicker crystals, and two hosts' ionisation energies missed by 3% on average. Before doubtful measurements were set aside those were 25 of 29, 10 of 15 and, for three hosts, 6%. No formation energy was checked against a measurement. In r²SCAN+rVV10, and mostly in Mo and W dichalcogenides, a cell about twice as large moved formation energies and levels by 0.02 eV on average (under 1% of the mean energy or gap), though a shallow carrier's can move by 0.2. In that functional VASP repeated 49 formation energies to 0.02 eV on average (0.7% of their mean size), and 99 levels to under 0.01 eV (0.3% of the gap). In 59 cases from across this kind, a search with three times the starts found an HSE06 state that was over 0.1 eV lower (4% of a typical gap) at 10 of 195 charges, by up to 0.85 eV, though at none in a Mo or W dichalcogenide.", "definitions": "A defect counts as named while its guests stay near their sites and no other atom leaves its own by most of a bond. Other defects of the same atoms, such as swaps, weren't searched in full. Charge transition levels are thermodynamic, between the lowest shapes and spins found at each charge, and include the weakly screened energy of charging a sheet in vacuum. Of the band gaps, only the screened hybrid's and G₀W₀'s have that energy too, so a level just beyond another method's edge (a negative depth) can be inside a free sheet's gap. The screened hybrid's depths can be a few tenths of an eV too large, as its gap is mostly wider than G₀W₀'s and lacks spin–orbit coupling. A substrate or a dielectric would narrow the gap, and make donors and acceptors shallower. A carrier spreads over the cell if its mean weight on the outer half of the atoms is over 60% of that on all. A charge that is only such a carrier isn't counted, and a method that doesn't hold a charge has no value for its levels. A defect that is positive at mid-gap acts as a donor, and one that is negative as an acceptor, while a neutral one may still be a deep trap. There two charges are given where a level lies within 0.1 eV, and a neutral defect's spread carrier counts as given up. The screening length is 2π times the in-plane polarisability. One-electron levels are Kohn–Sham eigenvalues above that method's valence band, aligned by the far atoms with no charge correction. They're among the ten bands on either side of the last filled one, less those that spread over the cell. Without spin or spin–orbit coupling each holds two electrons. HSE06's solid reservoirs have r²SCAN+rVV10's cells, which are scaled to its own minimum unless they hold layers, chains or molecules. In a limit that is rich in one of the host's elements, the monolayer sets the other's, and no further compound is considered. A method in which the monolayer is unstable against its elements has no such limits. Heights count from the bent sheet, and nearest atoms are in Å from the defect's middle, with z along the normal. Moments are Hirshfeld's. A small v is a vacancy.", "notes": ["At the charge +2, r²SCAN+rVV10 didn't hold a further hole at the defect.", "At the charge +1, r²SCAN+rVV10 didn't hold a further hole at the defect.", "In HSE06 the level to the charge -2 lies well inside the conduction band, and isn't listed.", "In HSE06 the charge -1 is stable over less than 0.15 eV, which is within the method's error."], "host_values": {"lattice_constants_Å": {"HSE06": [4.08], "r²SCAN+rVV10": [4.071], "rev-vdW-DF2": [4.098]}, "bonds_in_HSE06_Å": {"Sb–Sb": [2.85]}, "band_gap_eV": {"HSE06": 1.8, "screened hybrid": 2.53, "r²SCAN+rVV10": 1.5, "rev-vdW-DF2": 1.22, "r²SCAN+rVV10 with spin–orbit coupling": 1.23, "G₀W₀ from r²SCAN, on HSE06's structure": 2.48}, "valence_band_from_the_vacuum_eV": {"HSE06": -5.24, "screened hybrid": -5.63, "r²SCAN+rVV10": -5.07, "rev-vdW-DF2": -4.96, "r²SCAN+rVV10 with spin–orbit coupling": -4.8}, "static_screening_length_in_r²SCAN+rVV10_Å": 31.1}, "formation_energy_when_neutral_eV": {"from α-B and solid Sb (R-3m)": {"HSE06": 2.15, "r²SCAN+rVV10": 2.04, "rev-vdW-DF2": 2.03, "r²SCAN+rVV10 in the large cell": 2.05}, "with Sb from the monolayer itself": {"HSE06": 2.2, "r²SCAN+rVV10": 2.23, "rev-vdW-DF2": 2.23}}, "charge_with_the_Fermi_level_at_mid_gap": {"HSE06": "0", "screened hybrid": "0", "r²SCAN+rVV10": "0", "rev-vdW-DF2": "0"}, "charges_stable_within_the_gap": {"HSE06": [0, -1], "screened hybrid": [0, -1]}, "charge_transition_levels": [{"transition": "(0/-1)", "from_the_vacuum_eV": {"HSE06": -3.5, "screened hybrid": -3.58, "r²SCAN+rVV10": -3.61, "rev-vdW-DF2": -3.66, "r²SCAN+rVV10 with spin–orbit coupling": -3.61, "r²SCAN+rVV10 in the large cell": -3.58}, "above_the_valence_band_eV": {"HSE06": 1.74, "screened hybrid": 2.05, "r²SCAN+rVV10": 1.46, "rev-vdW-DF2": 1.3, "r²SCAN+rVV10 with spin–orbit coupling": 1.19, "r²SCAN+rVV10 in the large cell": 1.49}, "below_the_conduction_band_eV": {"HSE06": 0.06, "screened hybrid": 0.48, "r²SCAN+rVV10": 0.04, "rev-vdW-DF2": -0.08, "r²SCAN+rVV10 with spin–orbit coupling": 0.04, "r²SCAN+rVV10 in the large cell": 0.01}}], "agreement_of_the_methods": "HSE06, r²SCAN+rVV10 and rev-vdW-DF2 agree on the sign of the formation energy from the elements, and span 0.12 eV, or 6% of the largest. HSE06, screened hybrid, r²SCAN+rVV10 and rev-vdW-DF2 agree on its charge at mid-gap. From the vacuum, the 4 functionals' (0/-1) levels span 0.16 eV, or 9% of HSE06's gap.", "states": [{"charge": 0, "method": "HSE06", "net_spin_μB": 0, "structure": "One B lies 1.10 Å inwards from a site of Sb, with 3 Sb at 2.25 Å.", "Bader_charges_e": ["B -0.45"], "one_electron_levels_in_the_gap_eV": {"HSE06": ["1.47: empty, 75% on Sb, 25% on B"], "r²SCAN+rVV10 with spin–orbit coupling": ["0.87 (×2): empty"]}, "nearest_atoms": ["B 0.00 0.00 -0.39", "Sb 0.00 2.19 -0.90", "Sb -1.90 -1.10 -0.90", "Sb 1.90 -1.10 -0.90", "Sb 1.96 -3.46 0.73", "Sb -2.03 3.43 0.70", "Sb -1.96 -3.46 0.72", "Sb 2.03 3.43 0.69", "Sb -3.99 0.04 0.69", "Sb 3.99 0.05 0.68"]}, {"charge": -1, "method": "HSE06", "net_spin_μB": 1, "structure": "One B lies 1.19 Å inwards from a site of Sb, with 3 Sb at 2.24 Å. The sheet bends by 0.3 Å across the cell.", "largest_moments_μB": ["B 0.35", "Sb 0.06", "Sb 0.06", "Sb 0.06", "Sb 0.06", "Sb 0.05", "Sb 0.05"], "Bader_charges_e": ["B -0.54"], "one_electron_levels_in_the_gap_eV": {"HSE06": ["1.27: up, filled, 70% on Sb, 30% on B"], "r²SCAN+rVV10 with spin–orbit coupling": ["0.82: filled"]}, "charge_correction_eV": 0.61, "nearest_atoms": ["B 0.00 0.00 -0.61", "Sb 0.00 2.18 -1.11", "Sb -1.88 -1.09 -1.13", "Sb 1.88 -1.09 -1.13", "Sb 1.95 -3.42 0.59", "Sb 3.93 0.02 0.57", "Sb -3.94 0.02 0.57", "Sb -1.95 -3.42 0.59", "Sb -1.99 3.40 0.59", "Sb 1.99 3.40 0.59"]}], "lowest_neutral_shapes_of_the_search": [{"method": "r²SCAN+rVV10, roughly, in the small cell", "above_the_lowest_eV": 0.0, "net_spin_μB": 0, "structure": "One B lies 1.09 Å inwards from a site of Sb, with 3 Sb at 2.24 and 2.26 (×2) Å."}, {"method": "r²SCAN+rVV10, roughly, in the small cell", "above_the_lowest_eV": 1.21, "net_spin_μB": 0, "structure": "One Sb lies 0.42 Å outwards and 1.12 Å sideways from a site of Sb, with 1 B at 2.18 Å and 2 Sb at 2.90 and 2.98 Å. From it, that site's other neighbours are 1 Sb at 3.84 Å. One B lies 0.13 Å from the sheet's middle plane, in a hollow, with 3 Sb at 2.18, 2.26 and 2.28 Å. A site of Sb is empty, and around it Sb–Sb is 4.65 Å, against 4.07 Å in the perfect sheet. Those two sites are 2.85 Å apart. The sheet bends by 0.3 Å across the cell."}], "run_times": ["r²SCAN+rVV10 single point in our DFT code (24 atoms): 11 s on 4 vCPUs (AMD EPYC).", "r²SCAN+rVV10 rough relaxations of the search, up to eight in turn, in our DFT code, 14 runs (24 atoms): 36 to 779 s each on 4 vCPUs (AMD EPYC 9755).", "relaxations with a learned potential, and not DFT (24 atoms): 7 s on one shared H100.", "r²SCAN+rVV10 single point in our DFT code, 5 runs (72 atoms): 31 to 167 s each on 16 vCPUs (AMD EPYC, AMD EPYC 9755).", "r²SCAN+rVV10 relaxation in our DFT code, 8 runs (72 atoms): 119 to 553 s each on 16 vCPUs (AMD EPYC 9755).", "HSE06 single point in our DFT code (72 atoms): 15 s on one H200.", "HSE06 relaxation in our DFT code, 3 runs (72 atoms): 13 to 24 s each on one H100.", "HSE06 search for a lower electronic state in our DFT code, 3 runs (72 atoms): 30 to 45 s each on one H100.", "r²SCAN+rVV10 search for a lower electronic state in our DFT code, 3 runs (72 atoms): 226 to 824 s each on 16 vCPUs (AMD EPYC 9755).", "screened hybrid single point in our DFT code (72 atoms): 30 s on one H200.", "screened hybrid single point with a search for a lower electronic state in our DFT code, 3 runs (72 atoms): 44 to 101 s each on one H100.", "rev-vdW-DF2 single point in our DFT code (72 atoms): 29 s on 16 vCPUs (AMD EPYC).", "rev-vdW-DF2 relaxation with a search for a lower electronic state in our DFT code, 3 runs (72 atoms): 123 to 328 s each on 16 vCPUs (AMD EPYC 9755).", "r²SCAN+rVV10 spin–orbit single point in our DFT code (72 atoms): 15 s on one H200.", "r²SCAN+rVV10 spin–orbit single point with a search for a lower electronic state in our DFT code, 3 runs (72 atoms): 11 to 26 s each on one H100.", "r²SCAN+rVV10 single point in our DFT code (162 atoms): 12 s on one H200.", "r²SCAN+rVV10 relaxation in our DFT code, 3 runs (162 atoms): 17 to 42 s each on one H100."]}